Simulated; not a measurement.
{"formula": "LaY3O6", "space_group": "C2", "property": "point defect", "of": {"defect": "Mg on La's site", "site": ["La", "2a", 0, 0, 0]}, "method": {"name": "HSE06 supercell at one k-point, with the atoms held where r²SCAN left them after a search in PBEsol, and corrected for its size", "program": "VASP 6.6.1, with our DFT code for the band gap and the permittivities, and pydefect 0.10.1 for the correction", "known_error": "Only two deep acceptors' levels were checked, which were 0.06 and 0.13 eV deeper than measured; it binds localised holes less deeply than our study in r²SCAN, by up to 2 eV in the widest gaps."}, "notes": ["This Mg has no valence electron left to give once the defect's charge is −1, so at +1 the further holes are on the host's atoms. Only the nearest neighbours are listed, so longer bonds may be left out.", "The remaining notes are on the crystal's structure and ground state.", "The gap in r²SCAN is typically 20 to 30% too narrow, by our tests."], "caution": "Some of these results are doubtful; see the notes after them.", "structure": {"cell": {"a": 15.293, "b": 10.789, "c": 10.785, "beta": 134.85}, "sites": [["La", "2a", 0, 0, 0], ["La", "2a", 0, 0.4939, 0], ["La", "4c", 0.03, 0.7764, 0.2831], ["Y", "2b", 0, 0.0609, 0.5], ["Y", "2b", 0, 0.5543, 0.5], ["Y", "4c", 0.0344, 0.2758, 0.7812], ["Y", "4c", 0.2415, 0.2789, 0.7386], ["Y", "4c", 0.2485, 0.5261, 0.9667], ["Y", "4c", 0.2487, 0.0262, 0.5339], ["Y", "4c", 0.2497, 0.2742, 0.249], ["O", "4c", 0.1056, 0.4049, 0.7045], ["O", "4c", 0.114, 0.1517, 0.0087], ["O", "4c", 0.1152, 0.1755, 0.4747], ["O", "4c", 0.1156, 0.9096, 0.5266], ["O", "4c", 0.1232, 0.3699, 0.2684], ["O", "4c", 0.1227, 0.6482, 0.2189], ["O", "4c", 0.123, 0.6698, 0.7568], ["O", "4c", 0.1317, 0.8761, 0.993], ["O", "4c", 0.1519, 0.1361, 0.7811], ["O", "4c", 0.1534, 0.6302, 0.5256], ["O", "4c", 0.1565, 0.4112, 0.0219], ["O", "4c", 0.1591, 0.9171, 0.2917]], "relaxed_in": "r²SCAN", "starting_structure": "a guess, made by putting other elements into another crystal's structure, and relaxing or resizing it with learned potentials"}, "values": {"host_band_gap_eV": 5.19, "stable_charges": [1, -1], "transition_levels": [{"charges": "+1/-1", "above_valence_band_eV": 1.04, "below_conduction_band_eV": 4.15}]}, "ground_state": {"method": "r²SCAN", "program": "our DFT code", "energy_above_hull_meV_per_atom": 22, "magnetic_order": "none"}, "notes_on_the_results": {"notes": ["Charges from +3 to −1 were calculated, in a supercell of 80 atoms whose images lie 10.8 Å apart. There, at one mean-value k-point, away from Γ, VASP relaxed 16 defect structures with PBEsol, and then, with r²SCAN, the best at each charge that the defect held. A relaxation stops, often at its first step in the second functional, once it is predicted to gain under 4 meV more in the first or 8 meV in the second, and that gain is counted. One that runs out of steps may have up to 50 meV left. The size correction (after Kumagai and Oba) uses a static permittivity of 14.0 to 14.2 by axis. Of three sites it is on the one that is lowest at a charge of −1, by 0.04 and 0.04 eV in PBEsol. Its other charges were started only there, and on another site its levels may differ.", "VASP then ran HSE06 on four of the defect's structures and on the perfect cell, with the atoms held. Those are the states that were stable in r²SCAN or might become so, and the hybrid hasn't tested any other charge. The valence-band top is the perfect cell's highest level, moved by r²SCAN's step from its k-point to the true top, and the gap of 5.2 eV is HSE06's by our DFT code.", "As the Fermi level rises through the gap, the defect's charge goes from +1 to −1. (+1/−1) lies 1.04 eV above the valence-band top and 4.15 eV below the conduction-band bottom. It takes more than one electron at once (negative U), and there the charge 0 lies 0.24 eV higher.", "Counting from the valence-band top, the study from r²SCAN's energies, in the same gap, has (+1/0) unsettled at 0.73 eV; (0/−1) at 1.14 eV. That study's energy at a charge of 0 isn't plain r²SCAN's, whose self-interaction tends to spread a carrier. The trapped hole's energy is taken from its orbital, as calculated in the same structure without that carrier.", "At a charge of −1, it has 6 O at 2.15 to 2.38 Å, where La had 6 O at 2.34 to 2.46 Å. At a charge of +1, it has 6 O at 2.02 to 2.49 Å, where La had 6 O at 2.34 to 2.46 Å, and lies 0.4 Å off the site, and 2 O atoms have moved 0.7 to 0.9 Å off their sites, and two O have formed a bond of 1.55 Å.", "At a charge of +1, HSE06 leaves a force of 1.0 eV/Å, net of any in the perfect cell, on an atom, so that state might gain up to some tenths of an eV by relaxing. With self-interaction taken out, the study in r²SCAN traps a hole 1.14 eV from the valence-band top, at a charge of 0. Methods can differ by half an eV or more on such a carrier, even on one structure.", "Much of the conduction-band bottom lies on La, whose 4f levels r²SCAN misplaces, so the defect's levels are less sure than usual.", "HSE06 often makes so wide a gap too narrow, by a few tenths of an eV or, in the widest, by over 2 eV, so levels may lie further from one edge or both than is given, and one just inside the true gap may be missed."]}, "run_times": {"this_property": ["Our DFT code, r²SCAN single point (40 atoms, 24 k-points): 25 s on 16 vCPUs (Intel Xeon).", "Our DFT code, HSE06 single point with band energies (40 atoms, 2×2×2 k-mesh, bands at 1 k-point): 6.3 min on 16 vCPUs (Intel Xeon).", "Our DFT code, r²SCAN single point with band energies (40 atoms, 3×3×3 k-mesh, bands at 4 k-points): 33 s on 16 vCPUs (Intel Xeon).", "Our DFT code, r²SCAN DFPT Γ-point phonons, permittivity and Born charges with their ground state (40 atoms, 24 k-points, further k-points of its own for the field's response): 4.6 min on 16 vCPUs (AMD EPYC).", "pydefect, finite-size charge corrections, 26 runs: 2 to 5 s each on 4 vCPUs, summing to 72 s.", "Its runs, timed or not, include those on the perfect crystal, and the semilocal search for the defect's structures."]}}